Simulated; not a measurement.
{"formula": "HgMn4Br8", "space_group": "R-3m", "property": "band gap", "method": {"name": "HSE06, without phonons or spin–orbit coupling, but for the values that name the coupling", "program": "dft", "known_error": "We have no test on such magnets, and in our tests on 44 magnetic insulators of 3d metals HSE06 missed the measured gap by 0.7 eV on average."}, "notes": ["The least direct gap is taken within one spin.", "Excitations within a partly filled d shell can absorb light far below this gap.", "That is with the moments along c, and is only an estimate, since a magnet's band edges may be other states in the two methods.", "Coordinates of k are in the reciprocal axes of the conventional cell.", "The remaining notes are on the crystal's structure and ground state.", "r²SCAN+U+rVV10 can choose the wrong magnetic order, or give one to a crystal that really has none."], "caution": "The crystal's structure or ground state is in some doubt; see the notes after the results.", "structure": {"cell": {"a": 7.72, "c": 26.656}, "sites": [["Hg", "3a", 0, 0, 0], ["Mn", "3b", 0, 0, 0.5], ["Mn", "9d", 0.5, 0, 0.5], ["Br", "6c", 0, 0, 0.2239], ["Br", "18h", 0.1663, 0.8337, 0.5569]], "relaxed_in": "r²SCAN+U+rVV10 (U = 1.7 eV on Mn)", "starting_structure": "a calculated one from the Alexandria database"}, "values": {"band_gap_eV": 3.16, "gap_type": "between opposite spins", "valence_top_at": "zone-boundary point k = (0, 0.5, 1)", "conduction_bottom_at": "zone-boundary point k = (0, 0, 1.5)", "least_direct_gap_eV": 3.29, "least_direct_gap_at": "zone-boundary point k = (0, 0, 1.5)", "band_gap_with_spin_orbit_eV": 3.16, "sizes_of_the_largest_moments_within_atomic_spheres_μB": {"Mn": 4.57}}, "ground_state": {"method": "r²SCAN+U+rVV10", "program": "dft", "energy_above_hull_meV_per_atom": 72, "band_gap_eV": 2.8, "band_gap_with_spin_orbit_eV": 2.8, "magnetic_order": "ferromagnetic", "kind_of_order_is_decided_in_this_method": false}, "notes_on_the_results": {"notes": ["The valence top is in the majority spin, and the conduction bottom in the other.", "Spin–orbit coupling doesn't change the gap in r²SCAN+U+rVV10 on this structure, and so is taken not to change HSE06's.", "The remaining notes are on the crystal's structure and ground state.", "The crystal's strongest bonds, judged by their lengths, formed layers before its relaxation, and now form a three-dimensional network.", "The magnetic order is undecided, since the lowest states are too close to rank with confidence.", "The gap depends on the order: in r²SCAN+U+rVV10 and on the same k-points, another state, with opposed spins and no net moment, has a gap that is 0.14 eV wider."]}, "run_times": {"this_property": ["HSE06 single point with band energies (13 atoms, 25 k-points, bands at 3 k-points, spin-polarised): 35 s on 16 vCPUs (AMD EPYC).", "PBEsol+U single point (13 atoms, 2×2×2 k-mesh, spin-polarised): 7 s on 4 vCPUs (AMD EPYC).", "HSE06 single point (13 atoms, 25 k-points, spin-polarised): 14 s on 16 vCPUs (AMD EPYC).", "Together these used 14 vCPU-minutes."]}}